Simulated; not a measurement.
{"step": "CH3CH2CH3* → CH3CH2CH2* + H*", "face": "ε-TaN(10-11)", "about": "Part of a network of reactions for the thermal atomic layer deposition of TaN on itself. The slab was cut from the crystal at rev-vdW-DF2's lattice (a = 5.210, c = 2.913 Å), and is 9.2 Å thick, with its lowest 58% of atoms held and N outermost. In rev-vdW-DF2 it had the lowest surface energy of 12 endings with the film's own formula, of 4 low-index faces that aren't polar, each in its smallest cell. In rev-vdW-DF2's tests of this slab with Cl, CO and an adatom, a finer k-mesh than the energies' moved an energy of adsorption by up to 0.02 eV (0.7%), a wider cell (where the site was the same) by 0.006 eV (0.3%), and more held layers by 0.03 eV (1.1%), where the percentages are of those energies' mean size. Vibrations are taken on a rigid slab, so by the reduced mass the stretch of a bond to one of its N, other than H's, can be a quarter or more too low. The film is taken to be this form of the crystal, though it may grow in another, or be amorphous.", "method": "Plane-wave PAW DFT in our DFT code. rev-vdW-DF2 made the structures and vibrations, from starts that learned potentials proposed, and r²SCAN+rVV10, optB88-vdW and RPBE are single points on those structures. optB88-vdW is close kin to rev-vdW-DF2, so their agreement shows little, and RPBE has no dispersion, so it binds large fragments too weakly. A star marks what is adsorbed. Each fragment is alone in its cell on a clean face, where a film that grows is crowded and rough. Energies are electronic, with no zero-point energy unless they say so. The slab is Ta48N48, with its lowest 56 atoms held, in a cell of 1.12 nm² by 27.5 Å, with a dipole correction. Its k-mesh is 2×2 shifted for structures and 3×3 shifted for energies, which are extrapolated from a Gaussian smearing of 0.2 eV. Each energy had a search for lower electronic states. rev-vdW-DF2's also tested for a magnet, and the other methods have spin only where it found one. Wavenumbers are with the slab held still, so by the reduced mass the stretch of a bond to one of its atoms is too low, by up to about half where that atom is much the lighter. Reactants and products are each at their lowest found, and apart, from runs that aren't among those timed here. Free molecules and solids were relaxed in rev-vdW-DF2 too, in cells and meshes of their own, and each method has one cutoff for them and the slab. Atoms count as bonded within 1.22 times the sum of their covalent radii plus 0.1 Å, and hollows of different stacking aren't told apart.", "search": "The learned potential PET-MAD began 18 scans and 40 guesses with the bonds half made, and refined the lowest, which it also tried at 24 other places. Another learned potential climbed from 32 copies of the lowest tops. DFT tried 4 of the lowest paths, and a lower one may exist. Moves between sites and conformers are taken to be faster than the step. One calculator jumped between all these structures, which is the likely cause of any warning on its trajectory's energy.", "known_errors": ["Against 15 barriers of small molecules on Ru, Rh, Ir and NiAl, derived from measurements (three are those of functionals that match molecular beams, one of them RPBE), the mean absolute error was 0.41 eV (46% of the mean size) in rev-vdW-DF2, 0.50 (55%) in r²SCAN+rVV10, 0.35 (39%) in optB88-vdW and 0.16 (18%) in RPBE. On average rev-vdW-DF2 put the 7 from the gas 0.56 eV (77%) too low, the 5 splittings on the surface 0.29 eV (31%) too low and the 3 recombinations 0.28 eV (22%) too high. In rev-vdW-DF2, 29 differences between them of over 0.2 eV (0.87 on average) were 58% off, and 86% had the right sign. So rev-vdW-DF2 missed our pass mark (0.2 eV and 25%, with differences under 50% off and 85% right in sign). RPBE met it. Trends between faces are barely tested. No measured case had a halogen, a precursor or a large ligand, or was on Mo or a silicide.", "A random 162 steps were searched again on PET-MAD alone, about three times as hard and from another seed. In rev-vdW-DF2 its top was over 0.1 eV lower (about 14% of a typical barrier) in 24, and that much higher in 11. Only 10 of the lower ones were converged saddles that lead to the products, and those were at most 0.5 eV lower.", "As a test of the program alone, VASP made r²SCAN+rVV10 single points on the same structures for 1099 steps of smaller fragments without spin. Its barriers differed from our DFT code's by a mean 0.004 eV (0.6% of their mean size), and by at most 0.03."], "outcome": "The top is a saddle that was converged on DFT's forces, with a negative curvature along its mode. DFT relaxations from its two sides gave the structures before and after it. Those could stop at 0.05 eV/Å, so either may be a shelf and no true minimum.", "top_above_the_reactants_eV": {"rev-vdW-DF2": 0.42, "r²SCAN+rVV10": 0.4, "optB88-vdW": 0.45, "RPBE": 0.48, "range": "0.08 eV, 18% of their mean size (0.05 eV without RPBE)"}, "top_above_the_free_molecule_eV": {"rev-vdW-DF2": -0.27, "r²SCAN+rVV10": -0.41, "optB88-vdW": -0.3, "RPBE": 0.47, "range": "0.88 eV, 243% of their mean size (0.14 eV without RPBE)", "signs": "differ, but only by RPBE's"}, "reaction_energy_eV": {"rev-vdW-DF2": -0.97, "r²SCAN+rVV10": -1.07, "optB88-vdW": -0.92, "RPBE": -0.59, "range": "0.48 eV, 54% of their mean size (0.15 eV without RPBE)", "signs": "agree"}, "rates": {"about": "By transition-state theory, at kT/h over the highest in free energy of the top and the two sides, with no tunnelling, diffusion or count of equivalent paths. Where two fragments meet, a constant is per site, and is to be multiplied by both coverages. The adsorbate's atoms vibrate harmonically on a rigid slab, with imaginary modes and those under 50 cm⁻¹ raised to that, which understates the entropy of what is loosely bound.", "°C": [200, 300, 400], "forward": {"rev-vdW-DF2_zero_point_change_to_the_top_eV": -0.14, "rev-vdW-DF2_prefactor_over_the_top_at_300_°C_per_s": "2.3e+12", "log10_rate_constant_per_s": {"rev-vdW-DF2": [9.4, 9.9, 10.3], "r²SCAN+rVV10": [9.6, 10.1, 10.5], "optB88-vdW": [9.0, 9.7, 10.1], "RPBE": [8.7, 9.3, 9.8], "range": [0.9, 0.8, 0.7], "range_without_RPBE": [0.6, 0.4, 0.4]}}, "backward": {"rev-vdW-DF2_zero_point_change_to_the_top_eV": -0.04, "rev-vdW-DF2_prefactor_over_the_top_at_300_°C_per_s": "4.3e+13", "log10_rate_constant_per_s": {"rev-vdW-DF2": [-0.8, 1.8, 3.6], "r²SCAN+rVV10": [-1.7, 1.1, 3.0], "optB88-vdW": [-0.6, 2.0, 3.8], "RPBE": [2.6, 4.6, 6.0], "range": [4.3, 3.5, 3.0], "range_without_RPBE": [1.1, 0.9, 0.8]}}, "from_the_gas": {"about": "Of an ideal gas that is trapped at every collision, and then either leaves or takes this step, on 15 sites a nm².", "collisions_per_site_and_s_at_10_Pa": [12000.0, 11000.0, 10000.0], "log10_chance_per_collision": {"rev-vdW-DF2": [-0.2, -0.5, -0.8], "r²SCAN+rVV10": [0.0, -0.1, -0.2], "optB88-vdW": [-0.1, -0.3, -0.6], "RPBE": [-7.6, -6.8, -6.2], "range": [7.6, 6.7, 6.0], "range_without_RPBE": [0.2, 0.4, 0.6]}}}, "in_rev-vdW-DF2": {"apart": {"CH3CH2CH3*": "C to 1 Ta; H to 1 Ta", "CH3CH2CH2*": "C to 2 Ta; C to 1 Ta; H to 1 Ta", "H*": "H to 2 Ta"}, "along_the_path": {"before": {"eV_against_the_top_on_the_structures_mesh": -0.36, "parting_C1–H4_Å": 1.14, "bonded": "C to 1 Ta; H to 1 Ta"}, "top": {"eV_against_the_top_on_the_structures_mesh": 0.0, "parting_C1–H4_Å": 1.48, "bonded": "C to 1 Ta; H to 1 Ta"}, "after": {"eV_against_the_top_on_the_structures_mesh": -1.03, "parting_C1–H4_Å": 2.57, "bonded": "C to 1 Ta; H to 2 Ta"}}, "at_the_top": {"bonds_to_the_slab_Å": {"C1–Ta(s)": [2.35], "H4–Ta(s)": [1.86]}, "own_bonds_Å": {"C1–C5": 1.53, "C5–C8": 1.53}, "bader_charge_e": -0.38, "bader_charges_e": {"C1": -0.29, "C5": 0.07, "C8": 0.02}, "work_function_eV": {"clean": 4.28, "with_it": 4.01}, "d_band_centre_of_the_bonded_atoms_when_clean_eV": 0.78, "largest_move_of_a_slab_atom_Å": 0.08, "wavenumbers_cm-1": "1057i 33 70 94 138 182 251 345 376 564 763 868 888 961 1023 1041 1138 1169 1260 1313 1348 1366 1438 1447 1456 1776 2815 2921 2931 2946 2961 2996 3009", "structure_Å": "C1 0.00 0.00 1.71; H2 -0.07 1.11 1.77; H3 -1.03 -0.39 1.71; H4 0.81 -0.78 0.75; C5 0.80 -0.51 2.91; H6 1.85 -0.19 2.81; H7 0.41 -0.03 3.83; C8 0.73 -2.03 3.07; H9 1.28 -2.36 3.96; H10 -0.31 -2.37 3.17; H11 1.18 -2.54 2.20; Ta(s) 0.54 0.57 -0.50"}}, "notes": ["No barrier was sought between the gas and its adsorbed state."], "run_times": ["a search for a fragment's poses with the learned potential PET-MAD (107 atoms): 873 s on 16 vCPUs (AMD EPYC).", "a search for a step's saddles with the learned potential PET-MAD (107 atoms): 1,280 s on 16 vCPUs (AMD EPYC).", "rev-vdW-DF2 search for a saddle and its ends in our DFT code, with the learned potential PET-MAD choosing the steps, 2 runs (107 atoms): 724 to 1,520 s each on 16 vCPUs (AMD EPYC).", "rev-vdW-DF2 relaxation of a slab in our DFT code (96 atoms): 72 s on 16 vCPUs (AMD EPYC).", "rev-vdW-DF2 single point on a slab in our DFT code, with a search for lower electronic states, 3 runs (96 to 107 atoms): 88 to 812 s each on 16 vCPUs (AMD EPYC, Intel Xeon).", "r²SCAN+rVV10 single point on a slab in our DFT code, with a search for lower electronic states, 2 runs (96 to 107 atoms): 280 to 336 s each on 16 vCPUs (AMD EPYC).", "optB88-vdW single point on a slab in our DFT code, with a search for lower electronic states, 2 runs (96 to 107 atoms): 120 to 127 s each on 16 vCPUs (AMD EPYC, Intel Xeon).", "RPBE single point on a slab in our DFT code, with a search for lower electronic states, 2 runs (96 to 107 atoms): 103 to 120 s each on 16 vCPUs (AMD EPYC, Intel Xeon).", "searches for saddles and their ends with a learned potential, and not DFT (107 atoms): 31 s on one shared H100.", "rev-vdW-DF2 force constants of an adsorbate by finite differences in our DFT code, 2 runs (107 atoms): 1,100 to 1,529 s each on 16 vCPUs (AMD EPYC, Intel Xeon)."]}